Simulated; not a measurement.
{"property": "core-level binding energies and their shifts (XPS)", "surface": "bare Rh(111)", "species": "H2Se (hydrogen selenide), adsorbed whole. Its Se is bonded to 1 Rh of the surface.", "structure_from": "r²SCAN+rVV10 in our DFT code relaxed it, after a search with a learned potential. It's the lowest structure found in which the adsorbate stays whole, but the search also met a lower product of a reaction. In that functional it lies at -1.25 eV from the clean slab and the free adsorbate.", "series": ["Core levels after adsorption of the hydrides of Ge, As, Se and Br on bare Rh(111), changing the element", "Core levels after adsorption of the hydrides of group 16 on bare Rh(111), changing the element", "Core levels after adsorption of H2Se on the close-packed faces of bare metals, changing the metal"], "slab": "The slab was cut from the bulk crystal, with 4 atomic layers. The lowest 2 are held at the bulk's places. Here its cell has 64 Rh, Se and 2 H in all, on 0.99 nm², which makes 1.01 of the added species per nm².", "definition": "A binding energy is the energy that takes one electron out of that atom's core shell, with the other electrons relaxed and the nuclei held, as in the main line of an X-ray photoelectron spectrum (XPS). It counts from the Fermi level. For a shift from a gas, the clean face's work function is added. A shift is this line less the other, so that a positive one is a higher binding energy. Its initial-state part is the change in the depth of the shell's Kohn–Sham level without a hole, and its final-state part is the rest, which is negative where the hole is better screened. Satellites, multiplets and vibrations are left out.", "method": "Plane-wave PAW DFT in VASP 6.6.1, in r²SCAN, RPBE and PBEsol, all on that one structure, with a cutoff of 450 eV, real-space projectors, Gaussian smearing of 0.15 eV, a Γ-centred 3×3 mesh, and the Coulomb kernel cut off across the vacuum. The PAW files are Rh, Se_GW and H. Each energy is the difference of two self-consistent total energies, with and without the hole (ΔSCF). The hole is spherical and has no spin, and the rest of the core is frozen. The runs have no spin. The electron goes to the Fermi level. Our own classical correction, for a charge and its mirror image with the calculated dipole, takes out the repulsion of the hole's periodic images. Charges are Bader's, from critic2, and count the hole's own. They're only a rough guide to a shift, since a hole makes its atom's basin swell, and the border between two atoms of one element moves easily. So a species' gain of Bader electrons overstates what the hole draws from the slab, most of all where its atom is bonded to the surface. A bond here is a distance within about 0.4 Å of the sum of two covalent radii.", "scale": "The calculation gives only differences, so each functional is made to match one measured line of each element, which no shift depends on: Se 3d5/2 at 53.1 eV from the Fermi level in 2H-NbSe₂ (as given by Merentsov et al., 2023); Rh 3d5/2 at 307.2 eV from the Fermi level in rhodium (as given by the X-Ray Data Booklet).", "known_errors": "Our lab check was on faces of metals, clean and with atoms or small molecules. r²SCAN missed 19 measured shifts of the substrate's own top atoms by 0.07 eV on average, or 20% of their mean size (RPBE by 0.06 eV and PBEsol by 0.06 eV), and by 0.1 at most, and had the right sign in 15 of the 15 of 0.2 eV or more. It missed 34 binding energies by 0.20 eV on average, or 0.05% (RPBE by 0.26 eV and PBEsol by 0.27 eV), and by 0.7 at most. In a change of those from one species or surface to another it missed by 0.29 eV, or 23% of the changes' mean size. That met our own marks. It had no case like this one, with such a species on this sort of substrate, so these values' errors may be larger. The scale of Se is set in a metallic crystal, and carries over to other materials less well. On such scales r²SCAN's binding energies of gases were off from measurements by -0.1 to +0.1 eV for Sn, -1.2 to -0.3 eV for Ti, -1.1 to -0.3 eV for Cr, +0.3 to +0.4 eV for Fe and +0.2 to +0.9 eV for Co (at most 0.3%), and no other element was tested. A distance between such a line and another element's has that error too, and shifts between like compounds should be surer. On the molecules by which we chose the PAW files, r²SCAN's shifts differed on average from those of all-electron PySCF, whose whole core relaxes, by 0.03 eV for Se (2%; 2 molecules; 0.03 eV in the final-state part alone). No all-electron calculation has tested the frozen core of Rh. In tests on Al, Cu or Ru, a line moved by 0.02 eV on average and 0.07 at most with the holes twice as far apart, at the same coverage (6 holes, in PBEsol); by 0.01 eV on average and 0.02 at most with a finer k-mesh (6 holes, in PBEsol); by 0.04 eV on average and 0.14 at most with a cutoff of 600 eV and exact projectors (6 holes, in r²SCAN). At the top of a tall species the holes' distance moved one by 0.11 eV. No thicker slab of a metal was tested. No shift of a surface species from a free molecule was checked against measurements, and such a one also has the error of the face's vacuum level. The lines are for this coverage, and include the field of the species in the other cells. In three PBEsol tests outside metals, a quarter of the coverage moved a line by 0.14 to 0.37 eV, or 14 to 27% of the species' change to the vacuum level. A line also depends on its structure: bonds 0.02 Å shorter moved one molecule's Hf 4f by 0.22 eV.", "substrate": {"about": "Its own lines are of a hole in a supercell of 64 atoms of the bulk crystal, at the slab's calculated lattice. The scales' crystals have lattices of their own, so even a pure metal's line can differ a little from the one that sets its scale.", "binding_energy_eV": {"Rh 3d5/2": {"r²SCAN": 307.22, "RPBE": 307.22, "PBEsol": 307.22}}, "clean_face's_work_function_eV": {"r²SCAN": 5.14, "RPBE": 4.97, "PBEsol": 5.29}, "work_function_with_the_species_in_r²SCAN_eV": 4.46}, "lines": [{"line": "Se 3d5/2", "atom": "Se1", "which_is": "Se in H2Se, bonded to 2 H, and to Rh of the surface", "atoms_like_it_with_itself": 1, "bond_lengths_ang": {"H": [1.48, 1.48], "surface Rh": [2.4]}, "height_over_the_clean_face's_outermost_heavy_atom_ang": 2.5, "binding_energy_eV": {"r²SCAN": 56.14, "RPBE": 55.91, "PBEsol": 55.76}, "shifts": [{"from": "free H2Se's Se bonded to 2 H", "eV": {"r²SCAN": -1.2, "RPBE": -1.39, "PBEsol": -1.16}, "initial-state_part_in_r²SCAN_eV": 2.21, "final-state_part_in_r²SCAN_eV": -3.41}], "in_r²SCAN": {"bader_charge_without_and_with_the_hole_e": [0.32, 0.17], "species'_gain_of_bader_electrons_with_the_hole": 0.74, "correction_for_the_hole's_images_already_included_eV": -0.01}}, {"line": "Rh 3d5/2", "atom": "Rh2", "which_is": "surface Rh bonded to 9 Rh, and to Se of the species", "atoms_like_it_with_itself": 1, "bond_lengths_ang": {"Rh": "2.70 to 2.73", "species Se": [2.4]}, "height_over_the_clean_face's_outermost_heavy_atom_ang": 0.1, "binding_energy_eV": {"r²SCAN": 307.12, "RPBE": 307.09, "PBEsol": 307.08}, "shifts": [{"from": "the substrate's own line", "eV": {"r²SCAN": -0.1, "RPBE": -0.13, "PBEsol": -0.14}, "initial-state_part_in_r²SCAN_eV": -0.31, "final-state_part_in_r²SCAN_eV": 0.21}], "in_r²SCAN": {"bader_charge_without_and_with_the_hole_e": [-0.06, -0.15], "correction_for_the_hole's_images_already_included_eV": 0.0}}], "agreement_of_the_functionals": {"shifts_whose_sign_they_agree_on": 1, "shifts_whose_sign_they_disagree_on": 0, "other_shifts_within_0.1_eV_of_zero_in_one_or_more": 1, "their_mean_span": "0.14 eV, or 21% of the shifts' mean size"}, "clean_face's_top_atoms'_binding_energies_in_r²SCAN_eV": ["Rh bonded to 9 Rh, 0.0 Å deep: 306.79", "Rh bonded to 12 Rh, 2.2 Å deep: 307.41"], "structure": {"about": "In Å, with z along the outward normal. The atoms with lines are numbered, and the rest of the species and the slab's nearest atoms follow.", "cell_ang": [[10.714, 0.0, 0.0], [-5.357, 9.279, 0.0], [0.0, 0.0, 20.0]], "atoms": ["Se1 0.00 0.00 0.00", "Rh2 -0.03 0.00 -2.40", "H -0.69 1.27 0.32", "H -1.23 -0.76 0.33", "Rh -1.38 2.34 -2.52", "Rh 1.32 -2.34 -2.52", "Rh 2.67 0.00 -2.52", "Rh 1.32 2.33 -2.52", "Rh -2.73 0.00 -2.52", "Rh -1.38 -2.34 -2.52", "Rh -1.36 0.76 -4.66", "Rh -0.03 -1.54 -4.66", "Rh 1.30 0.76 -4.66"]}, "run_times": ["the ground state of a slab in VASP, in PBEsol and then RPBE and then r²SCAN (67 atoms): 1,420 s on 16 vCPUs (AMD EPYC).", "a core hole of a slab in VASP, in PBEsol and then RPBE and then r²SCAN, 2 runs (67 atoms): 1,548 to 1,706 s each on 16 vCPUs (AMD EPYC, Intel Xeon)."]}